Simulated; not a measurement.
{"material": "amorphous SiO₂/largely crystalline HfO₂ with an oxide layer of 50% Ag and 50% V", "family": "dipole layers between amorphous silica and largely crystalline hafnia", "design": {"dopant": "Ag", "codopant": "V", "share": 50}, "added_cations_1e14_per_cm2": {"Ag": 3.63, "V": 3.63}, "method": "Learned potentials made this structure. NEP89 quenched the two films, and PET-MAD relaxed them, and then, with every mass set to 25 u, melted the middle of the stack at 5000 K, held it at 3200 K for 4.5 ps, cooled it to 1400 K in 9 ps and then to 100 K, and relaxed it. r²SCAN at 500 eV (PAW, Γ point, dipole correction) then relaxed it for up to 12 steps, towards 0.12 eV/Å. Atoms tagged 0 stayed where the potentials put them, and those tagged 2 moved as one body. The undoped stacks' and crystalline oxides' values were calculated beforehand in the DFT code, with the same PAW files. A threshold shift is the vacuum step of a blank, which is the same stack with a layer of HfO₂, less this stack's.", "check_against_measurements": "This method missed its check: for six elements, differences between mean shifts were 0.32 V off, where 0.25 was allowed and predicting no change gives 0.44. That supports a large change's direction, and not its size. The other quantities are unchecked. No measured shift was compared for Ag. No measured shift was compared for V.", "limits": "There is no silicon channel, gate metal or fixed charge, and the layer was put at the interface by hand. The potentials have no explicit long-range electrostatics. PET-MAD's energies favour large dipoles more than r²SCAN's do, so it probably exaggerates differences between layers. The slab's free faces can set its gap. The melt's height is fixed by an assumed volume for each oxide, which the added thickness mostly repeats.", "note": "This is one small glass. Its step scatters from glass to glass by 0.6 to 1.2 V, depending on the layer, so only the mean of many is a prediction. A state's shares are as the DFT code divides it among the atoms, and another division would give other shares.", "zero_of_the_shifts": "The blank only adds HfO₂ to HfO₂, which should shift nothing, yet its vacuum step lies 0.26 ± 0.05 V from that of the stack with no layer, for an unknown cause. So the zero of these shifts is unsure by about that much, and those from the blank were mostly more negative than the measured ones.", "threshold_shift_of_all_cells_V": {"mean": -0.588, "standard_error": 0.077, "cells": 123, "mean_from_the_stack_with_no_layer": -0.32}, "r2SCAN": {"vacuum_step_hafnia_less_silica_eV": -1.154, "slab_gap_eV": 1.78, "highest_filled_state_shares": {"Si": 0.02, "O": 0.41, "Hf": 0.0, "V": 0.0, "Ag": 0.56}, "lowest_empty_state_shares": {"Si": 0.01, "O": 0.27, "Hf": 0.03, "V": 0.7, "Ag": 0.0}, "threshold_shift_V": -1.151, "largest_force_left_eV_per_angstrom": 0.055, "dopants": {"Ag": {"effective_coordination_number": 2.6, "oxygen_bond_angstrom": 2.272, "share_of_its_oxygens_on_Si": 0.75, "share_of_its_oxygens_on_Hf": 0.25}, "V": {"effective_coordination_number": 3.94, "oxygen_bond_angstrom": 1.745, "share_of_its_oxygens_on_Si": 0.22, "share_of_its_oxygens_on_Hf": 0.67}}, "Si_O_Si_bridges": 44, "oxygens_on_one_Si": 8, "O_O_bonds": 0}, "structure_from_the_learned_potentials": {"cell_angstrom": [10.5, 10.5, 29.0], "elements": "Si O Si Si Si O O Si O O Si O O O O O Si O Si O O O O Si O Si Si O O O O Si O O O Si Si Si O O O Si Si Si Si O Si O O O O O O Si O O Si O O O O O O O O O Si O O Si O O Hf Hf O O O O Hf O Hf O O O O O O O Hf O O O O Hf Hf O O O Hf Hf O O Hf Hf O O O Hf O O O O O O O Hf Hf O Hf O O O O O O O O Hf O Hf O Hf Hf O O Hf O Hf O Hf O Hf Hf O O O O O V O Ag O O V O O Ag O O O Ag Ag V V", "tags": "00010100000110000111010101100011010000111011011010101100001101001110101121222121112211121121222212212221221122112221221111221112121121122122111111111111111111111111", "positions_angstrom": [[4.517, 4.554, 6.039], [3.075, 4.313, 6.733], [4.161, 9.939, 6.057], [6.682, 8.158, 14.192], [8.043, 7.101, 6.122], [4.137, 0.786, 10.108], [4.951, 3.144, 5.383], [3.866, 0.668, 8.537], [1.1, 3.578, 8.399], [8.564, 9.489, 8.488], [5.426, 1.963, 6.4], [0.253, 6.856, 13.312], [0.558, 1.501, 10.972], [9.339, 2.092, 8.128], [1.422, 2.11, 6.292], [8.844, 5.83, 5.526], [1.598, 0.598, 6.873], [6.37, 9.58, 13.439], [4.28, 2.035, 11.175], [8.092, 7.396, 13.804], [9.036, 8.365, 6.184], [7.14, 4.226, 10.684], [6.899, 2.22, 6.965], [9.732, 3.477, 13.807], [2.257, 0.732, 8.351], [4.303, 6.238, 13.147], [9.247, 6.304, 13.375], [7.51, 6.721, 7.62], [4.508, 1.939, 7.754], [8.569, 0.456, 6.231], [1.091, 7.835, 10.972], [1.457, 7.622, 12.517], [5.689, 4.797, 7.146], [2.946, 6.933, 12.625], [2.621, 10.382, 5.837], [6.006, 6.187, 7.918], [9.541, 4.578, 6.241], [8.461, 1.982, 6.746], [3.811, 10.203, 13.67], [5.411, 7.196, 13.877], [8.872, 5.744, 11.884], [9.264, 9.726, 7.021], [5.623, 4.752, 10.62], [2.222, 10.274, 14.012], [1.624, 3.633, 6.846], [2.871, 2.503, 11.791], [1.336, 2.129, 12.217], [5.227, 0.574, 5.585], [3.829, 5.08, 14.203], [0.638, 4.596, 5.982], [8.58, 3.218, 12.654], [5.017, 7.252, 7.198], [1.491, 1.049, 13.4], [5.297, 0.339, 13.536], [9.304, 4.631, 7.875], [4.519, 5.859, 5.048], [5.155, 7.275, 5.571], [0.322, 10.137, 7.065], [9.332, 4.987, 14.36], [5.294, 1.387, 12.272], [6.736, 7.377, 5.187], [9.414, 3.346, 17.339], [4.384, 8.617, 5.15], [4.37, 9.854, 7.696], [1.539, 8.995, 13.355], [9.662, 3.744, 10.285], [8.571, 4.224, 11.377], [8.979, 3.137, 5.724], [5.659, 1.239, 14.805], [10.008, 3.449, 8.76], [4.817, 3.361, 10.406], [5.608, 5.893, 9.457], [3.712, 2.854, 22.431], [2.065, 6.639, 19.811], [8.956, 1.444, 21.946], [3.714, 1.482, 23.906], [1.965, 3.972, 22.129], [3.504, 2.67, 20.354], [0.214, 2.858, 22.427], [6.843, 3.146, 16.542], [5.805, 0.924, 19.97], [5.426, 2.253, 18.432], [5.461, 1.444, 21.945], [3.71, 6.742, 23.877], [3.061, 2.279, 15.535], [4.197, 0.332, 16.9], [7.305, 2.61, 20.291], [1.967, 9.229, 22.117], [5.42, 6.601, 19.736], [8.601, 8.973, 18.272], [7.213, 4.303, 23.95], [6.069, 10.059, 18.18], [3.709, 4.3, 23.952], [0.216, 8.112, 22.398], [5.461, 5.45, 23.515], [8.961, 3.969, 22.135], [8.061, 1.52, 18.178], [3.719, 9.538, 23.936], [8.966, 0.188, 23.523], [0.365, 9.099, 18.247], [5.461, 3.97, 22.14], [0.215, 4.303, 23.944], [7.216, 8.109, 22.402], [3.997, 3.788, 18.742], [0.212, 6.742, 23.869], [5.458, 6.697, 21.923], [3.712, 5.426, 19.934], [8.865, 6.994, 19.516], [5.47, 9.227, 22.12], [1.965, 6.702, 21.919], [0.13, 10.33, 19.811], [5.911, 4.782, 18.961], [7.21, 1.484, 23.907], [0.217, 9.54, 23.936], [0.215, 1.483, 23.897], [8.998, 1.007, 19.952], [3.717, 8.11, 22.399], [7.21, 6.743, 23.878], [7.508, 3.587, 18.434], [10.165, 7.032, 17.769], [7.997, 0.593, 15.907], [9.759, 2.368, 14.967], [8.957, 6.699, 21.92], [7.219, 9.539, 23.941], [7.115, 7.621, 20.298], [3.783, 7.935, 20.24], [0.202, 2.367, 20.251], [1.964, 5.45, 23.508], [2.135, 7.987, 18.302], [7.21, 2.856, 22.433], [1.36, 5.007, 18.932], [6.214, 1.21, 16.727], [8.962, 5.45, 23.51], [2.018, 10.407, 18.22], [5.193, 7.787, 18.088], [5.468, 0.188, 23.524], [1.969, 1.446, 21.944], [0.01, 5.048, 17.551], [8.965, 9.227, 22.118], [1.968, 0.188, 23.522], [2.455, 2.375, 18.051], [1.915, 1.341, 19.795], [3.808, 9.286, 18.465], [3.918, 0.111, 19.925], [7.404, 6.85, 17.863], [6.808, 8.528, 15.815], [2.858, 7.085, 15.762], [3.762, 4.882, 17.053], [7.006, 8.447, 17.563], [1.216, 4.944, 15.954], [9.424, 0.426, 9.994], [1.926, 10.352, 15.61], [8.851, 5.067, 19.094], [2.692, 1.161, 16.615], [7.407, 10.442, 20.436], [0.21, 7.745, 20.17], [1.477, 9.987, 10.52], [0.625, 3.424, 12.949], [10.316, 0.504, 17.095], [5.101, 5.481, 11.958], [5.379, 3.621, 14.901], [9.832, 8.214, 9.767], [9.212, 1.61, 16.512], [2.855, 5.492, 15.725]]}, "structure_after_r2SCAN": {"cell_angstrom": [10.5, 10.5, 29.0], "elements": "Si O Si Si Si O O Si O O Si O O O O O Si O Si O O O O Si O Si Si O O O O Si O O O Si Si Si O O O Si Si Si Si O Si O O O O O O Si O O Si O O O O O O O O O Si O O Si O O Hf Hf O O O O Hf O Hf O O O O O O O Hf O O O O Hf Hf O O O Hf Hf O O Hf Hf O O O Hf O O O O O O O Hf Hf O Hf O O O O O O O O Hf O Hf O Hf Hf O O Hf O Hf O Hf O Hf Hf O O O O O V O Ag O O V O O Ag O O O Ag Ag V V", "tags": "00010100000110000111010101100011010000111011011010101100001101001110101121222121112211121121222212212221221122112221221111221112121121122122111111111111111111111111", "positions_angstrom": [[4.517, 4.554, 6.039], [3.075, 4.313, 6.733], [4.161, 9.939, 6.057], [6.82, 8.127, 14.162], [8.043, 7.101, 6.122], [4.176, 0.771, 10.1], [4.951, 3.144, 5.383], [3.866, 0.668, 8.537], [1.1, 3.578, 8.399], [8.564, 9.489, 8.488], [5.426, 1.963, 6.4], [0.379, 6.825, 13.281], [0.691, 1.478, 10.97], [9.339, 2.092, 8.128], [1.422, 2.11, 6.292], [8.844, 5.83, 5.526], [1.598, 0.598, 6.873], [6.514, 9.527, 13.367], [4.39, 2.0, 11.172], [8.227, 7.366, 13.777], [9.036, 8.365, 6.184], [7.223, 4.201, 10.677], [6.899, 2.22, 6.965], [9.855, 3.444, 13.796], [2.257, 0.732, 8.351], [4.439, 6.199, 13.144], [9.377, 6.27, 13.36], [7.51, 6.721, 7.62], [4.508, 1.939, 7.754], [8.569, 0.456, 6.231], [1.219, 7.81, 10.95], [1.593, 7.58, 12.496], [5.689, 4.797, 7.146], [3.07, 6.87, 12.621], [2.621, 10.382, 5.837], [6.006, 6.187, 7.918], [9.541, 4.578, 6.241], [8.461, 1.982, 6.746], [3.961, 10.198, 13.604], [5.542, 7.164, 13.869], [8.973, 5.706, 11.881], [9.264, 9.726, 7.021], [5.706, 4.721, 10.607], [2.383, 10.231, 13.993], [1.624, 3.633, 6.846], [3.008, 2.456, 11.848], [1.464, 2.084, 12.233], [5.227, 0.574, 5.585], [3.993, 5.018, 14.19], [0.638, 4.596, 5.982], [8.676, 3.192, 12.668], [5.017, 7.252, 7.198], [1.596, 0.99, 13.409], [5.461, 0.304, 13.486], [9.304, 4.631, 7.875], [4.519, 5.859, 5.048], [5.155, 7.275, 5.571], [0.322, 10.137, 7.065], [9.476, 4.958, 14.35], [5.459, 1.345, 12.215], [6.736, 7.377, 5.187], [9.641, 3.279, 17.317], [4.384, 8.617, 5.15], [4.37, 9.854, 7.696], [1.704, 8.943, 13.346], [9.716, 3.695, 10.296], [8.642, 4.193, 11.391], [8.979, 3.137, 5.724], [5.865, 1.167, 14.769], [10.008, 3.449, 8.76], [4.897, 3.334, 10.396], [5.654, 5.873, 9.459], [3.964, 2.746, 22.415], [2.305, 6.556, 19.796], [9.207, 1.335, 21.93], [3.966, 1.373, 23.889], [2.217, 3.864, 22.113], [3.757, 2.576, 20.335], [0.465, 2.749, 22.41], [7.093, 3.049, 16.507], [6.057, 0.841, 19.944], [5.678, 2.178, 18.403], [5.713, 1.335, 21.929], [3.962, 6.633, 23.86], [3.286, 2.2, 15.504], [4.423, 0.247, 16.873], [7.548, 2.522, 20.269], [2.219, 9.12, 22.101], [5.651, 6.51, 19.735], [8.835, 8.937, 18.248], [7.465, 4.194, 23.933], [6.312, 9.995, 18.166], [3.961, 4.191, 23.935], [0.468, 8.003, 22.381], [5.713, 5.342, 23.499], [9.213, 3.86, 22.118], [8.308, 1.453, 18.166], [3.97, 9.429, 23.919], [9.217, 0.079, 23.507], [0.608, 9.02, 18.211], [5.712, 3.861, 22.123], [0.467, 4.194, 23.928], [7.467, 8.0, 22.385], [4.249, 3.693, 18.73], [0.464, 6.633, 23.853], [5.71, 6.588, 21.907], [3.947, 5.337, 19.897], [9.109, 6.928, 19.487], [5.722, 9.118, 22.104], [2.217, 6.593, 21.903], [0.381, 10.227, 19.794], [6.156, 4.714, 18.926], [7.462, 1.375, 23.89], [0.469, 9.431, 23.919], [0.466, 1.374, 23.88], [9.248, 0.907, 19.929], [3.969, 8.001, 22.383], [7.462, 6.634, 23.862], [7.744, 3.51, 18.414], [10.395, 6.977, 17.735], [8.225, 0.498, 15.918], [9.9, 2.324, 14.94], [9.209, 6.59, 21.904], [7.471, 9.43, 23.924], [7.36, 7.521, 20.265], [4.027, 7.841, 20.224], [0.451, 2.266, 20.23], [2.216, 5.342, 23.492], [2.381, 7.908, 18.293], [7.462, 2.747, 22.416], [1.578, 4.952, 18.894], [6.426, 1.126, 16.684], [9.214, 5.341, 23.494], [2.26, 10.326, 18.196], [5.47, 7.713, 18.092], [5.72, 0.079, 23.508], [2.22, 1.337, 21.928], [0.221, 4.988, 17.533], [9.217, 9.118, 22.102], [2.22, 0.079, 23.505], [2.713, 2.28, 18.039], [2.16, 1.245, 19.775], [4.05, 9.204, 18.444], [4.163, 0.019, 19.901], [7.686, 6.794, 17.766], [6.961, 8.5, 15.777], [3.112, 7.014, 15.788], [3.971, 4.766, 17.033], [7.248, 8.385, 17.526], [1.417, 4.905, 15.926], [9.449, 0.434, 10.033], [2.14, 10.272, 15.6], [9.078, 5.008, 19.064], [2.919, 1.086, 16.595], [7.653, 10.358, 20.424], [0.451, 7.643, 20.152], [1.478, 9.958, 10.61], [0.743, 3.385, 12.936], [10.561, 0.478, 17.089], [5.231, 5.453, 11.954], [5.574, 3.629, 14.988], [9.918, 8.226, 9.749], [9.424, 1.549, 16.501], [3.063, 5.422, 15.727]]}, "run_times": ["melt and quench of 2 cells with the learned potential PET-MAD, 64 runs (164 atoms): 2,254 to 5,257 s each on 4 vCPUs (AMD EPYC, Intel Xeon).", "r²SCAN relaxation, 126 runs (164 atoms): 85 to 1,202 s each on 16 vCPUs (AMD EPYC, Intel Xeon).", "HSE06 single point, 4 runs (164 atoms): 884 to 1,703 s each on 16 vCPUs (Intel Xeon)."]}